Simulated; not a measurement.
{"material": "amorphous SiO₂/largely crystalline HfO₂ with an oxide layer of 75% U and 25% Yb", "family": "dipole layers between amorphous silica and largely crystalline hafnia", "design": {"dopant": "U", "codopant": "Yb", "share": 25}, "added_cations_1e14_per_cm2": {"U": 5.44, "Yb": 1.81}, "method": "Learned potentials made this structure. NEP89 quenched the two films, and PET-MAD relaxed them, and then, with every mass set to 25 u, melted the middle of the stack at 5000 K, held it at 3200 K for 4.5 ps, cooled it to 1400 K in 9 ps and then to 100 K, and relaxed it. r²SCAN in VASP at 420 eV (PAW, Γ point, dipole correction) then relaxed it for up to 12 steps, towards 0.12 eV/Å. Atoms tagged 0 stayed where the potentials put them, and those tagged 2 moved as one body. A threshold shift is the vacuum step of a blank, which is the same stack with a layer of HfO₂, less this stack's. The learned potential is poor for open 4f shells, so it melted Lu in place of Yb, and only the DFT relaxation tells the two apart. There Yb is trivalent, with its 4f electrons held in the core, so their levels are left out of the gap. Our DFT code has no PAW file of Eu, Gd or Yb with 4f in the core, so VASP calculated these cells. The undoped ones are our DFT code's.", "check_against_measurements": "This method missed its check: for six elements, differences between mean shifts were 0.32 V off, where 0.25 was allowed and predicting no change gives 0.44. That supports a large change's direction, and not its size. The other quantities are unchecked. No measured shift was compared for U. No measured shift was compared for Yb.", "limits": "There is no silicon channel, gate metal or fixed charge, and the layer was put at the interface by hand. The potentials have no explicit long-range electrostatics. PET-MAD's energies favour large dipoles more than r²SCAN's do, so it probably exaggerates differences between layers. The slab's free faces can set its gap. The melt's height is fixed by an assumed volume for each oxide, which the added thickness mostly repeats.", "note": "This is one small glass. Its step scatters from glass to glass by 0.6 to 1.2 V, depending on the layer, so only the mean of many is a prediction. A state's shares are of its weight inside VASP's PAW spheres, and another division would give other shares.", "zero_of_the_shifts": "The blank only adds HfO₂ to HfO₂, which should shift nothing, yet its vacuum step lies 0.26 ± 0.05 V from that of the stack with no layer, for an unknown cause. So the zero of these shifts is unsure by about that much, and those from the blank were mostly more negative than the measured ones. This layer's mean shift is negative from the blank and positive from the stack with no layer, so the calculation doesn't show which way it moves a threshold.", "threshold_shift_of_all_cells_V": {"mean": -0.079, "standard_error": 0.065, "cells": 127, "mean_from_the_stack_with_no_layer": 0.186}, "r2SCAN": {"vacuum_step_hafnia_less_silica_eV": -2.717, "slab_gap_eV": 0.98, "highest_filled_state_shares": {"Si": 0.0, "O": 0.93, "Hf": 0.0, "U": 0.01, "Yb": 0.05}, "lowest_empty_state_shares": {"Si": 0.0, "O": 0.03, "Hf": 0.01, "U": 0.96, "Yb": 0.0}, "threshold_shift_V": 1.244, "largest_force_left_eV_per_angstrom": 0.355, "dopants": {"U": {"effective_coordination_number": 4.47, "oxygen_bond_angstrom": 2.003, "share_of_its_oxygens_on_Si": 0.04, "share_of_its_oxygens_on_Hf": 0.58}, "Yb": {"effective_coordination_number": 4.17, "oxygen_bond_angstrom": 2.131, "share_of_its_oxygens_on_Si": 0.56, "share_of_its_oxygens_on_Hf": 0.0}}, "Si_O_Si_bridges": 45, "oxygens_on_one_Si": 6, "O_O_bonds": 0}, "structure_from_the_learned_potentials": {"cell_angstrom": [10.5, 10.5, 30.0], "elements": "Si Si O O O O O Si O O Si O O O Si O O O Si O O Si Si O O O O Si O O O O Si O Si O Si O Si O O O O O Si O Si Si Si O O Si Si O O O O O O Si O O O O O Si O Si Si O Si O O O O Hf O Hf Hf Hf O O O O O O Hf Hf Hf O O O Hf Hf Hf O O O O O Hf O O O O Hf Hf O O Hf O Hf O O O Hf Hf O O O Hf Hf O O Hf O Hf Hf O Hf O Hf O O O O O O O O O O O O O O O U Yb O O U O U O O U O Yb O O O O O O O O O O U U O O", "tags": "00011101010000001100100100011011000111101101111110000000010110110001011022212212211211211212211211212222111122221212121212111122212211111111222211111111111111111111111111111", "positions_angstrom": [[7.484, 8.54, 6.113], [7.099, 0.85, 6.102], [1.597, 6.34, 5.771], [5.876, 0.746, 11.871], [3.622, 4.09, 9.968], [8.084, 9.723, 11.602], [4.735, 9.194, 8.78], [1.344, 7.949, 10.927], [6.748, 2.186, 5.236], [10.343, 0.625, 11.044], [2.865, 2.581, 6.238], [6.34, 3.605, 7.346], [8.898, 7.745, 6.16], [1.711, 3.65, 5.802], [1.023, 4.974, 6.413], [5.766, 0.5, 7.002], [1.647, 7.7, 12.545], [5.539, 4.019, 11.923], [5.43, 6.338, 5.877], [4.28, 2.982, 5.598], [7.077, 2.578, 10.409], [6.027, 9.98, 8.252], [9.657, 0.68, 7.932], [10.34, 3.1, 11.324], [5.428, 6.012, 7.492], [2.886, 7.628, 7.728], [1.308, 4.886, 8.015], [3.998, 4.515, 11.518], [1.498, 6.529, 10.172], [9.919, 5.189, 6.221], [6.681, 0.27, 9.46], [0.109, 5.478, 12.473], [6.574, 5.019, 8.129], [10.076, 2.051, 8.726], [5.82, 3.424, 5.805], [1.882, 2.026, 10.062], [6.638, 9.926, 12.448], [2.031, 4.204, 19.19], [0.942, 6.42, 13.531], [6.456, 7.503, 5.447], [4.519, 1.677, 9.833], [9.875, 5.122, 9.904], [7.07, 8.876, 7.661], [10.381, 6.76, 14.699], [6.852, 4.068, 11.008], [6.525, 4.991, 9.715], [9.759, 4.592, 11.432], [5.993, 1.376, 10.414], [9.417, 9.85, 10.661], [3.097, 2.569, 7.838], [2.08, 8.963, 5.642], [1.762, 10.338, 6.472], [2.645, 7.499, 6.123], [8.332, 1.097, 7.122], [2.472, 10.2, 7.916], [7.482, 9.965, 5.302], [10.321, 6.966, 8.172], [2.497, 8.835, 10.168], [4.007, 6.961, 5.434], [0.551, 5.848, 9.084], [3.653, 9.318, 17.292], [2.395, 1.121, 5.718], [9.301, 10.022, 9.03], [4.045, 6.096, 11.695], [0.201, 0.15, 6.802], [9.241, 6.435, 7.05], [7.943, 5.784, 7.742], [0.283, 1.976, 10.258], [3.154, 8.936, 8.65], [10.339, 8.52, 10.874], [3.253, 2.611, 9.435], [5.884, 4.93, 5.149], [5.709, 4.162, 22.834], [5.712, 7.662, 22.828], [8.237, 0.668, 23.028], [8.262, 6.083, 19.232], [8.234, 7.667, 23.025], [4.453, 0.662, 24.412], [5.736, 0.637, 20.695], [9.703, 4.164, 24.424], [2.983, 7.659, 23.019], [6.909, 10.446, 13.997], [4.784, 4.496, 15.468], [0.462, 0.675, 22.83], [2.722, 10.452, 15.058], [4.218, 2.033, 14.507], [4.454, 4.16, 24.417], [5.915, 4.108, 20.58], [8.152, 9.402, 18.766], [5.743, 2.414, 24.791], [7.809, 3.055, 17.041], [0.458, 4.162, 22.84], [9.703, 7.665, 24.412], [8.749, 6.453, 15.819], [0.599, 4.134, 20.712], [3.303, 2.408, 24.846], [6.956, 5.983, 21.146], [9.284, 8.017, 19.78], [0.494, 9.417, 24.774], [1.969, 0.735, 19.33], [1.871, 9.413, 23.307], [0.461, 7.661, 22.83], [2.987, 0.665, 23.021], [3.304, 9.41, 24.832], [1.748, 5.924, 21.175], [8.62, 2.057, 18.714], [3.046, 6.026, 19.294], [10.323, 2.192, 17.645], [8.553, 5.92, 24.845], [9.706, 0.666, 24.415], [5.714, 0.672, 22.832], [1.867, 2.412, 23.32], [9.838, 0.005, 14.853], [5.742, 9.413, 24.779], [7.769, 4.85, 15.102], [7.119, 5.915, 23.317], [0.499, 0.821, 20.71], [8.234, 4.165, 23.037], [3.0, 3.697, 12.456], [3.304, 5.915, 24.843], [3.064, 9.447, 19.277], [7.122, 9.417, 23.316], [6.877, 7.722, 19.077], [9.263, 5.746, 17.603], [5.654, 7.698, 20.723], [1.686, 2.447, 21.248], [4.452, 7.66, 24.407], [1.866, 5.909, 23.319], [8.556, 9.416, 24.843], [0.441, 7.543, 20.706], [0.493, 5.917, 24.791], [7.119, 2.416, 23.322], [4.381, 2.495, 20.736], [6.85, 2.372, 21.242], [6.888, 9.399, 21.158], [7.081, 0.686, 19.198], [1.36, 9.418, 21.121], [1.074, 2.556, 15.029], [0.842, 10.073, 17.174], [9.809, 2.633, 20.306], [8.555, 2.415, 24.851], [5.742, 5.914, 24.784], [0.495, 2.412, 24.794], [2.983, 4.161, 23.034], [8.764, 8.326, 17.065], [7.834, 7.944, 14.689], [7.523, 4.155, 19.326], [6.351, 3.976, 16.323], [2.855, 3.773, 14.442], [4.528, 5.72, 20.579], [2.304, 5.846, 14.148], [4.994, 7.602, 16.975], [2.889, 1.968, 17.046], [4.361, 0.566, 15.738], [4.6, 7.674, 15.073], [5.731, 1.574, 16.537], [0.784, 1.069, 16.169], [4.465, 0.641, 18.979], [3.968, 7.572, 13.034], [9.533, 0.185, 19.574], [8.454, 0.395, 17.163], [6.56, 6.135, 16.988], [8.175, 4.574, 11.789], [6.25, 9.244, 16.688], [4.33, 9.466, 20.866], [9.817, 5.674, 20.48], [4.348, 7.738, 19.134], [4.923, 3.73, 18.571], [5.606, 8.711, 12.427], [3.384, 2.396, 18.974], [8.13, 9.684, 15.547], [3.623, 6.123, 17.372], [1.813, 7.683, 19.229]]}, "structure_after_r2SCAN": {"cell_angstrom": [10.5, 10.5, 30.0], "elements": "Si Si O O O O O Si O O Si O O O Si O O O Si O O Si Si O O O O Si O O O O Si O Si O Si O Si O O O O O Si O Si Si Si O O Si Si O O O O O O Si O O O O O Si O Si Si O Si O O O O Hf O Hf Hf Hf O O O O O O Hf Hf Hf O O O Hf Hf Hf O O O O O Hf O O O O Hf Hf O O Hf O Hf O O O Hf Hf O O O Hf Hf O O Hf O Hf Hf O Hf O Hf O O O O O O O O O O O O O O O U Yb O O U O U O O U O Yb O O O O O O O O O O U U O O", "tags": "00011101010000001100100100011011000111101101111110000000010110110001011022212212211211211212211211212222111122221212121212111122212211111111222211111111111111111111111111111", "positions_angstrom": [[7.484, 8.54, 6.113], [7.099, 0.85, 6.102], [1.597, 6.34, 5.771], [6.018, 0.777, 11.884], [3.722, 4.122, 9.895], [8.202, 9.713, 11.588], [4.735, 9.194, 8.78], [1.422, 7.925, 10.905], [6.748, 2.186, 5.236], [10.454, 0.59, 10.995], [2.865, 2.581, 6.238], [6.34, 3.605, 7.346], [8.898, 7.745, 6.16], [1.711, 3.65, 5.802], [1.023, 4.974, 6.413], [5.766, 0.5, 7.002], [1.786, 7.648, 12.502], [5.632, 4.082, 11.913], [5.43, 6.338, 5.877], [4.28, 2.982, 5.598], [7.139, 2.599, 10.399], [6.027, 9.98, 8.252], [9.657, 0.68, 7.932], [10.362, 3.056, 11.332], [5.428, 6.012, 7.492], [2.886, 7.628, 7.728], [1.308, 4.886, 8.015], [4.113, 4.564, 11.424], [1.564, 6.522, 10.135], [9.919, 5.189, 6.221], [6.697, 0.264, 9.463], [0.294, 5.398, 12.493], [6.574, 5.019, 8.129], [10.076, 2.051, 8.726], [5.82, 3.424, 5.805], [1.928, 2.082, 10.061], [6.776, 9.933, 12.4], [2.892, 4.104, 19.024], [1.218, 6.337, 13.464], [6.456, 7.503, 5.447], [4.558, 1.701, 9.882], [9.938, 5.131, 9.95], [7.07, 8.876, 7.661], [10.766, 6.752, 14.681], [6.95, 4.095, 10.998], [6.585, 5.007, 9.719], [9.854, 4.568, 11.461], [6.051, 1.398, 10.408], [9.518, 9.822, 10.628], [3.097, 2.569, 7.838], [2.08, 8.963, 5.642], [1.762, 10.338, 6.472], [2.645, 7.499, 6.123], [8.332, 1.097, 7.122], [2.472, 10.2, 7.916], [7.482, 9.965, 5.302], [10.321, 6.966, 8.172], [2.544, 8.85, 10.182], [4.007, 6.961, 5.434], [0.571, 5.855, 9.074], [4.238, 9.183, 17.198], [2.395, 1.121, 5.718], [9.335, 9.997, 9.016], [4.14, 6.151, 11.581], [0.201, 0.15, 6.802], [9.241, 6.435, 7.05], [7.943, 5.784, 7.742], [0.334, 1.973, 10.232], [3.154, 8.936, 8.65], [10.417, 8.487, 10.891], [3.305, 2.63, 9.418], [5.884, 4.93, 5.149], [6.649, 4.084, 22.625], [6.651, 7.585, 22.618], [9.176, 0.591, 22.819], [9.131, 6.037, 19.186], [9.174, 7.589, 22.816], [5.392, 0.584, 24.202], [6.565, 0.54, 20.526], [10.642, 4.087, 24.214], [3.922, 7.581, 22.809], [7.078, 10.408, 13.972], [5.355, 4.323, 15.328], [1.402, 0.597, 22.621], [3.338, 10.27, 14.918], [4.564, 1.952, 14.291], [5.394, 4.082, 24.208], [6.784, 4.019, 20.42], [8.971, 9.348, 18.686], [6.682, 2.336, 24.582], [8.422, 2.998, 17.006], [1.398, 4.085, 22.631], [10.642, 7.588, 24.203], [9.151, 6.467, 15.746], [1.484, 4.038, 20.543], [4.243, 2.33, 24.637], [7.849, 5.909, 20.984], [10.175, 7.954, 19.601], [1.434, 9.339, 24.565], [2.763, 0.626, 19.137], [2.811, 9.335, 23.098], [1.4, 7.583, 22.62], [3.926, 0.588, 22.812], [4.244, 9.332, 24.623], [2.656, 5.836, 20.995], [9.344, 2.037, 18.636], [3.902, 5.919, 19.167], [11.038, 2.125, 17.575], [9.493, 5.843, 24.636], [10.646, 0.589, 24.206], [6.653, 0.595, 22.623], [2.806, 2.335, 23.111], [10.342, -0.03, 14.69], [6.682, 9.336, 24.57], [8.339, 4.727, 15.019], [8.058, 5.837, 23.108], [1.331, 0.768, 20.524], [9.174, 4.088, 22.828], [3.148, 3.723, 12.392], [4.244, 5.838, 24.634], [3.845, 9.344, 19.2], [8.061, 9.339, 23.106], [7.736, 7.622, 18.944], [9.837, 5.714, 17.435], [6.513, 7.614, 20.535], [2.603, 2.362, 21.028], [5.391, 7.582, 24.198], [2.806, 5.832, 23.11], [9.495, 9.338, 24.634], [1.318, 7.459, 20.532], [1.433, 5.839, 24.582], [8.058, 2.339, 23.113], [5.261, 2.396, 20.54], [7.742, 2.274, 21.038], [7.792, 9.323, 20.947], [7.839, 0.603, 19.025], [2.272, 9.343, 20.909], [1.633, 2.448, 15.001], [1.35, 9.922, 17.063], [10.684, 2.572, 20.186], [9.494, 2.337, 24.642], [6.682, 5.836, 24.574], [1.434, 2.334, 24.585], [3.923, 4.084, 22.825], [9.248, 8.319, 16.905], [8.346, 8.006, 14.532], [8.419, 4.078, 19.254], [6.952, 3.884, 16.215], [3.307, 3.776, 14.363], [5.433, 5.653, 20.414], [2.629, 5.834, 14.06], [5.561, 7.585, 16.779], [3.624, 1.871, 16.942], [5.013, 0.498, 15.433], [5.004, 7.634, 14.93], [6.349, 1.677, 16.191], [1.348, 0.92, 16.054], [5.248, 0.513, 18.84], [4.098, 7.584, 12.967], [10.291, 0.156, 19.504], [9.164, 0.363, 17.051], [7.103, 6.123, 16.703], [8.266, 4.58, 11.816], [6.725, 9.347, 16.456], [5.213, 9.351, 20.726], [10.757, 5.611, 20.298], [5.166, 7.653, 18.966], [5.741, 3.684, 18.433], [5.732, 8.733, 12.39], [4.201, 2.279, 18.815], [8.619, 9.733, 15.41], [4.285, 6.045, 17.22], [2.663, 7.562, 19.08]]}, "run_times": ["melt and quench of 2 cells with the learned potential PET-MAD, 64 runs (173 atoms): 2,969 to 5,810 s each on 4 vCPUs (AMD EPYC, Intel Xeon).", "r²SCAN relaxation in VASP, 127 runs (173 atoms): 1,730 to 6,597 s each on 16 vCPUs (AMD EPYC, Intel Xeon).", "HSE06 single point in VASP, 4 runs (173 atoms): 1,782 to 3,195 s each on 16 vCPUs (AMD EPYC, Intel Xeon).", "r²SCAN relaxation in VASP, with no result as it passed its time limit: 24,004 s on 16 vCPUs (Intel Xeon)."]}